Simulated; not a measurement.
{"formula": "Ni3Mn2Ti(PO4)6", "space_group": "P1", "property": "relaxed structure and formation energy", "method": {"name": "r²SCAN+U (U = 2.4 eV on Ni, 1.7 eV on Mn and 1.4 eV on Ti)", "program": "dft", "known_error": "On oxides and halides with a U in our tests, it missed measured formation enthalpies by 0.03 eV per atom and volumes by 1% on average. Its competing phases and elements may have used any of our builds. Put on one zero, their energies agreed within 0.13 meV per atom in nine of ten, but about one magnetic run in fifty ended in another state."}, "notes": ["A learned potential took the relaxation's first steps, and DFT finished it. No distortion of lower symmetry was looked for, except any that an order of spins or orbitals brings, so the crystal may be unstable against one.", "The hull is built from a list of measured and predicted phases of these elements, in the same method. Most of those were relaxed by a learned potential and then loosely by DFT, which in a few left the potential's cell as it was.", "The energies of the metals with a U, and of O₂, F₂ and Cl₂, each have a shift that is fitted to measured formation enthalpies.", "A label such as Ni1 counts that element's sites, in the structure's order.", "The formation energy is relative to Ni's fitted energy, Mn's fitted energy, Ti's fitted energy, black P (measured enthalpies usually start from red P or else from white P, which lies higher) and O₂'s fitted energy.", "Its gap is called direct or indirect in the zone of the magnetic cell, which is twice as large as the crystal's primitive cell and folds its bands.", "In our tests on oxides, the gap in r²SCAN with a U missed measured ones by 0.5 eV on average, and was about as often too wide as too narrow.", "r²SCAN+U can choose the wrong magnetic order, or give one to a crystal that really has none.", "With a U, an order of the d orbitals can distort a crystal far more than it really does."], "caution": "Some of these results are doubtful; see the notes after them.", "structure": {"cell": {"a": 8.159, "b": 8.161, "c": 8.5, "alpha": 117.2, "beta": 93.68, "gamma": 116.77}, "sites": [["Ni", "1a", 0, 0, 0], ["Ni", "1a", 0.2202, 0.572, 0.8098], ["Ni", "1a", 0.7233, 0.579, 0.311], ["Mn", "1a", 0.36, 0.2917, 0.6643], ["Mn", "1a", 0.8615, 0.2931, 0.1561], ["Ti", "1a", 0.5038, 0.9959, 0.4972], ["P", "1a", 0.112, 0.8038, 0.612], ["P", "1a", 0.3062, 0.4942, 0.1263], ["P", "1a", 0.4255, 0.076, 0.1828], ["P", "1a", 0.6133, 0.7727, 0.7024], ["P", "1a", 0.817, 0.4901, 0.9027], ["P", "1a", 0.9093, 0.0825, 0.4043], ["O", "1a", 0.0184, 0.9208, 0.7361], ["O", "1a", 0.0918, 0.3251, 0.0869], ["O", "1a", 0.1048, 0.2456, 0.5742], ["O", "1a", 0.1986, 0.7265, 0.6979], ["O", "1a", 0.2737, 0.0931, 0.0857], ["O", "1a", 0.2793, 0.9976, 0.6031], ["O", "1a", 0.331, 0.4612, 0.9401], ["O", "1a", 0.3475, 0.7233, 0.2684], ["O", "1a", 0.3985, 0.8614, 0.0455], ["O", "1a", 0.4029, 0.1074, 0.3726], ["O", "1a", 0.4438, 0.4648, 0.226], ["O", "1a", 0.4453, 0.5762, 0.6963], ["O", "1a", 0.5365, 0.8649, 0.6159], ["O", "1a", 0.6111, 0.317, 0.73], ["O", "1a", 0.6371, 0.2624, 0.2355], ["O", "1a", 0.7139, 0.6714, 0.5776], ["O", "1a", 0.7443, 0.1104, 0.4694], ["O", "1a", 0.7467, 0.9603, 0.9011], ["O", "1a", 0.7784, 0.4295, 0.0535], ["O", "1a", 0.8543, 0.8536, 0.3256], ["O", "1a", 0.857, 0.7118, 0.9672], ["O", "1a", 0.9345, 0.149, 0.259], ["O", "1a", 0.9656, 0.4429, 0.8378], ["O", "1a", 0.9762, 0.6232, 0.4103]], "relaxed_in": "r²SCAN+U (U = 2.4 eV on Ni, 1.7 eV on Mn and 1.4 eV on Ti)", "before_relaxation": {"source": "a calculated one from the Materials Project", "space_group": "R3", "cell": {"a": 8.666, "c": 20.822}, "sites": [["Ni", "3a", 0, 0, 0], ["Ni", "3a", 0, 0, 0.2153], ["Ni", "3a", 0, 0, 0.5001], ["Mn", "3a", 0, 0, 0.3577], ["Mn", "3a", 0, 0, 0.857], ["Ti", "3a", 0, 0, 0.7111], ["P", "9b", 0.0012, 0.7064, 0.1064], ["P", "9b", 0.0375, 0.3703, 0.2733], ["O", "9b", 0.0023, 0.7993, 0.168], ["O", "9b", 0.0104, 0.8324, 0.7788], ["O", "9b", 0.0122, 0.193, 0.6659], ["O", "9b", 0.0176, 0.1852, 0.2859], ["O", "9b", 0.1346, 0.4581, 0.2116], ["O", "9b", 0.1363, 0.6727, 0.7118], ["O", "9b", 0.1678, 0.4834, 0.5992], ["O", "9b", 0.1691, 0.6841, 0.0983]]}}, "values": {"formation_energy_eV_per_atom": -2.152, "energy_above_hull_meV_per_atom": 121, "band_gap_eV": 0.49, "gap_is_direct": true, "least_direct_gap_eV": 0.49, "density_g_per_cm3": 3.55, "volume_Å3_per_atom": 11.74, "magnetic_order": "antiferromagnetic", "kind_of_order_is_decided_in_this_method": true, "net_moment_μB_per_formula_unit": 0.0, "dimensions_of_bonding": 3, "is_polar": true, "nearest_neighbours_Å": {"P–O": 1.48, "Ti–O": 1.84, "Mn–O": 1.94, "Ni–O": 1.94}, "neighbours": {"Ni1, Ni2 and Ni3": "6 O at 1.94 to 2.21 Å [NiO₆ octahedron, uneven bonds, angles 71 to 108°]", "Mn1 and Mn2": "6 O at 1.94 to 2.39 Å [MnO₆ octahedron, uneven bonds, angles 72 to 107°]", "Ti": "6 O at 1.84 to 2.13 Å [TiO₆ octahedron, uneven bonds, angles 71 to 103°]", "P1, P2, P3, P4, P5 and P6": "4 O at 1.48 to 1.62 Å", "O1, O4, O5, O9, O11, O16, O20, O21 and O23": "1 P at 1.48 to 1.56 Å and 1 Ni at 1.94 to 2.07 Å (P–O–Ni 133 to 160°)", "O2, O3, O12, O15, O19 and O22": "1 P at 1.55 to 1.57 Å, 1 Mn at 1.94 to 2.00 Å and 1 Ni at 2.09 to 2.21 Å", "O6 and O14": "1 P at 1.60 to 1.62 Å, 1 Mn at 1.96 to 1.98 Å and 1 Ti at 2.09 to 2.13 Å", "O7, O18 and O24": "1 P at 1.51 to 1.52 Å, 1 Ni at 1.98 to 2.09 Å and 1 Mn at 2.21 to 2.24 Å", "O8, O13 and O17": "1 P at 1.54 to 1.56 Å and 1 Ti at 1.84 to 1.88 Å (P–O–Ti 149 to 165°)", "O10": "1 P at 1.55 Å, 1 Ti at 2.02 Å (P–O–Ti 121°) and 1 Mn at 2.39 Å"}, "shortest_distances_of_other_pairs_Å": {"Ni–Mn": 2.83, "Mn–Ti": 2.97}, "lowest_mixture_of_other_formulas": [{"formula": "Ni2P2O7", "space_group": "P2_1/c", "share_of_atoms": 0.458, "formation_energy_eV_per_atom": -2.1, "structure_is_from": "the Materials Project"}, {"formula": "TiP2O7", "space_group": "P2_1/c", "share_of_atoms": 0.278, "formation_energy_eV_per_atom": -2.761, "structure_is_by_analogy": true}, {"formula": "MnPO4", "space_group": "P2_1/c", "share_of_atoms": 0.167, "formation_energy_eV_per_atom": -2.34, "structure_is_by_analogy": true}, {"formula": "MnO2", "space_group": "P4_2/mnm", "share_of_atoms": 0.083, "formation_energy_eV_per_atom": -1.836, "structure_is_from": "the Materials Project"}, {"formula": "O2", "share_of_atoms": 0.014}], "energy_above_that_mixture_meV_per_atom": 121}, "notes_on_the_results": {"notes": ["The crystal's relaxation began in space group R3 with 36 atoms in the primitive cell, and didn't keep that symmetry.", "Through its 6 O, each Ni shares a face with 1 Mn, and corners with 6 P. Through its 6 O, Mn1 shares faces with 1 Ni and 1 Ti, and corners with 6 P. Through its 6 O, Mn2 shares faces with 2 Ni, and corners with 6 P. Through its 6 O, Ti shares a face with 1 Mn, and corners with 6 P. Through its 4 O, each P shares corners with 3 Ni, 2 Mn and 1 Ti.", "No other structure of this formula was found to lie lower.", "Occupations of the d shells' natural orbitals, out of 1 for each spin, with U = 1.7 eV on Mn and 2.4 eV on Ni and 1.4 eV on Ti: Ni2, majority 1.00 × 2, 0.99 × 2, 0.98 and minority 1.00 × 2, 0.99, 0.13, 0.12; Ni1, majority 1.00 × 4, 0.99 and minority 1.00, 0.98, 0.95, 0.14, 0.11; Ni3, majority 1.00 × 3, 0.99, 0.96 and minority 1.00, 0.99, 0.98, 0.15, 0.12; Mn2, majority 1.00 × 2, 0.99, 0.98, 0.46 and minority 0.21, 0.12, 0.07, 0.05, 0.04. Other sites are left out.", "The electrons with a U may settle in several states, and this is the lowest that a search found in this cell. The orbitals with a U have less symmetry than the starting structure, and the atoms were free to follow."]}, "run_times": {"relaxation_and_ground_state": ["The learned potential PET-OMat, first guess at the structure, which DFT may not use (36 atoms): 11 s on 4 vCPUs (Intel Xeon).", "r²SCAN+U single point, 110 runs (spin-polarised): from 13 s (36 atoms, 4×4×4 k-mesh, light settings) to 8.0 min (144 atoms, 24 k-points) on 16 vCPUs, summing to 2.3 h.", "r²SCAN+U single point, 2 runs (144 atoms, 80 k-points, spin-polarised): 14 to 16 min each on 32 vCPUs (AMD EPYC).", "r²SCAN+U search for the lowest filling of the orbitals, 2 runs (36 atoms, spin-polarised, light settings): 7.1 min (9 k-points) and 8.6 min (8 k-points) on 4 vCPUs.", "r²SCAN+U search for the lowest filling of the orbitals (72 atoms, 4 k-points, spin-polarised, light settings): 87 s on 16 vCPUs (AMD EPYC).", "r²SCAN+U relaxation, 20 runs (spin-polarised): from 71 s (72 atoms, 25 k-points, 11 steps) to 22 min (144 atoms, 12 k-points, 22 steps) on 16 vCPUs (AMD EPYC), summing to 1.9 h.", "r²SCAN+U relaxation, 2 runs (144 atoms, 80 k-points, spin-polarised, 2 steps): 13 to 15 min each on 32 vCPUs.", "r²SCAN+U single point, 21 runs (spin-polarised, light settings): from 36 s (36 atoms, 4×4×4 k-mesh) to 35 min (144 atoms, 16 k-points) on 16 vCPUs (AMD EPYC), summing to 89 min.", "r²SCAN+U single point with band energies, 2 runs (72 atoms, 72 k-points, spin-polarised): 4.2 min (bands at 39 k-points) and 8.3 min (bands at 135 k-points) on 16 vCPUs (AMD EPYC).", "Together these used 127 vCPU-hours."]}}